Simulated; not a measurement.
{"property": "core-level binding energies and their shifts (XPS)", "surface": "bare α-Al₂O₃(0001)", "species": "HNEtMe (ethylmethylamine), adsorbed whole. Its N is bonded to 1 Al of the surface.", "structure_from": "r²SCAN+rVV10 in our DFT code relaxed it, after a search with a learned potential. It's the lowest structure found in which the adsorbate stays whole, and its reactions, which may lead lower, weren't searched for. In that functional it lies at -2.27 eV from the clean slab and the free adsorbate.", "series": ["Core levels after adsorption of the secondary amines on bare α-Al₂O₃(0001), changing the alkyl groups", "Core levels after adsorption of HNEtMe on bare oxides, changing the oxide", "Core levels after adsorption of HNEtMe on α-Al₂O₃(0001), changing how the surface is ended"], "slab": "The slab was cut from the bulk crystal, with 4 Al–O₃–Al layers, of which the lowest is held. Its back is bare and relaxed. Here its cell has 56 Al, 84 O, 3 C, N and 9 H in all, on 1.37 nm², which makes 0.73 of the added species per nm².", "definition": "A binding energy is the energy that takes one electron out of that atom's core shell, with the other electrons relaxed and the nuclei held, as in the main line of an X-ray photoelectron spectrum (XPS). It counts from the clean face's vacuum level, with the substrate's own lines held where they are on the clean face, as spectra are aligned in practice. A measured spectrum counts from the sample's Fermi level, and so lies several eV lower, so it's the distances between the lines here, the substrate's included, that compare with one. A shift is this line less the other, so that a positive one is a higher binding energy. Its initial-state part is the change in the depth of the shell's Kohn–Sham level without a hole, and its final-state part is the rest, which is negative where the hole is better screened. Satellites, multiplets and vibrations are left out.", "method": "Plane-wave PAW DFT in VASP 6.6.1, in r²SCAN, HSE06 and PBEsol, all on that one structure, with a cutoff of 450 eV, real-space projectors, Gaussian smearing of 0.05 eV, the Γ point, and the Coulomb kernel cut off across the vacuum. The PAW files are Al_GW, O, C, N_GW and H. Each energy is the difference of two self-consistent total energies, with and without the hole (ΔSCF). The hole is spherical and has no spin, and the rest of the core is frozen. The runs have no spin. The electron leaves the slab. Our own classical correction turns the thin slab, with a hole in every cell, into a thick solid with one hole. It treats the hole as a charge in a layered dielectric (after Komsa and Pasquarello, Phys. Rev. Lett. 110, 095505, 2013), whose permittivity is the slab's own answer to a field in r²SCAN. With a hole the bands' fillings are held, with few or no empty bands, so VASP's warnings of too few bands and of their order are expected. The energy is minimised until a step gains under 3 meV, or for at most 16 steps (twice, if those still gain over 30), in PBEsol from the ground state's orbitals, and then in each other functional from the last one's. That aims at the state which grows out of the ground state, though where the hole pulls an empty level down, electrons can drift into it. Charges are Bader's, from critic2, and count the hole's own. They're only a rough guide to a shift, since a hole makes its atom's basin swell, and the border between two atoms of one element moves easily. So a species' gain of Bader electrons overstates what the hole draws from the slab, most of all where its atom is bonded to the surface. A bond here is a distance within about 0.4 Å of the sum of two covalent radii.", "scale": "The calculation gives only differences, so each functional is made to match one measured line of each element, which no shift depends on: N 1s at 405.52 eV in NH3 gas (as given by Jana and Herbert, 2023); C 1s at 290.84 eV in CH4 gas (as given by Wang and Chong, 2025); Al 2p3/2 at 72.7 eV from the Fermi level in aluminium (as given by Preobrajenski et al., 2021), with HSE06 made to match r²SCAN on AlCl3 gas instead; O 1s at 539.9 eV in H2O gas (as given by Ozaki et al., 2016). ", "known_errors": "Our lab check was on OH, water and small molecules on oxides, half of them on TiO₂. r²SCAN missed 14 measured shifts between two lines of one element in one sample by 0.30 eV on average, or 11% of their mean size (HSE06 by 0.31 eV and PBEsol by 0.29 eV), and by 1.1 at most, and had the right sign in 14 of the 14 of 0.2 eV or more. It missed 4 distances between lines of unlike elements by 0.34 eV on average, or 0.16% (HSE06 by 0.26 eV and PBEsol by 0.53 eV), and by 0.5 at most. That met our own marks. The scale of Al is set in a metallic crystal, and carries over to other materials less well. On such scales r²SCAN's binding energies of gases were off from measurements by -0.1 to +0.1 eV for Sn, -1.2 to -0.3 eV for Ti, -1.1 to -0.3 eV for Cr, +0.3 to +0.4 eV for Fe and +0.2 to +0.9 eV for Co (at most 0.3%), and no other element was tested. A distance between such a line and another element's has that error too, and shifts between like compounds should be surer. On the molecules by which we chose the PAW files, r²SCAN's shifts differed on average from those of all-electron PySCF, whose whole core relaxes, by 0.04 eV for N (1%; 8 molecules; 0.02 eV in the final-state part alone), 0.05 eV for C (1%; 10 molecules; 0.03 eV in the final-state part alone), 0.15 eV for Al (6%; 6 molecules; 0.09 eV in the final-state part alone) and 0.03 eV for O (2%; 8 molecules; 0.05 eV in the final-state part alone). In tests on a few insulators and semiconductors, a line moved by 0.03 eV on average and 0.16 at most with the holes twice as far apart, at the same coverage (21 holes, in PBEsol); by 0.03 eV on average and 0.10 at most with a thicker slab (9 holes, in PBEsol); by 0.01 eV on average and 0.08 at most with a finer k-mesh (15 holes, in PBEsol); by 0.03 eV on average and 0.13 at most with a cutoff of 600 eV and exact projectors (9 holes, in r²SCAN). Between our thin slabs of one compound, the distance of the substrate's own lines from each other varies by up to about 0.4 eV (0.7 in SrTiO₃). No shift of a surface species from a free molecule was checked against measurements, and such a one also has the error of the face's vacuum level. The lines are for this coverage, and include the field of the species in the other cells. In three PBEsol tests outside metals, a quarter of the coverage moved a line by 0.14 to 0.37 eV, or 14 to 27% of the species' change to the vacuum level. A line also depends on its structure: bonds 0.02 Å shorter moved one molecule's Hf 4f by 0.22 eV.", "substrate": {"about": "Its own lines are of a hole on one atom near the clean slab's middle, which is only 3 Å under its outermost atoms, moved by their initial-state shifts to the mean of that element's atoms there.", "binding_energy_eV": {"Al 2p3/2": {"r²SCAN": 78.69, "HSE06": 78.57, "PBEsol": 78.47}, "O 1s": {"r²SCAN": 535.34, "HSE06": 535.24, "PBEsol": 535.46}}, "electronic_permittivity_in_the_slab's_middle_in_r²SCAN": 3.2, "change_of_the_vacuum_level_from_the_clean_face's_in_r²SCAN_eV": -0.7}, "lines": [{"line": "N 1s", "atom": "N1", "which_is": "N in HNEtMe, bonded to H and 2 C, and to Al of the surface", "atoms_like_it_with_itself": 1, "bond_lengths_ang": {"H": [1.02], "C": [1.48, 1.49], "surface Al": [1.97]}, "height_over_the_clean_face's_outermost_heavy_atom_ang": 2.3, "binding_energy_eV": {"r²SCAN": 406.07, "HSE06": 406.13, "PBEsol": 406.14}, "shifts": [{"from": "free HNEtMe's N bonded to H and 2 C", "eV": {"r²SCAN": 1.43, "HSE06": 1.48, "PBEsol": 1.4}, "initial-state_part_in_r²SCAN_eV": 2.5, "final-state_part_in_r²SCAN_eV": -1.07}], "in_r²SCAN": {"bader_charge_without_and_with_the_hole_e": [-1.29, -1.23], "species'_gain_of_bader_electrons_with_the_hole": 0.11, "correction_for_the_hole's_images_already_included_eV": 2.56}}, {"line": "C 1s", "atom": "C2", "which_is": "C in HNEtMe, bonded to 3 H and N", "atoms_like_it_with_itself": 1, "bond_lengths_ang": {"H": [1.09, 1.09, 1.09], "N": [1.48]}, "height_over_the_clean_face's_outermost_heavy_atom_ang": 2.7, "binding_energy_eV": {"r²SCAN": 291.52, "HSE06": 291.54, "PBEsol": 291.47}, "shifts": [{"from": "free HNEtMe's C bonded to 3 H and N", "eV": {"r²SCAN": 0.21, "HSE06": 0.22, "PBEsol": 0.15}, "initial-state_part_in_r²SCAN_eV": 1.16, "final-state_part_in_r²SCAN_eV": -0.95}], "in_r²SCAN": {"bader_charge_without_and_with_the_hole_e": [0.24, -0.8], "species'_gain_of_bader_electrons_with_the_hole": 0.08, "correction_for_the_hole's_images_already_included_eV": 2.59}}, {"line": "C 1s", "atom": "C3", "which_is": "C in HNEtMe, bonded to 2 H, N and C", "atoms_like_it_with_itself": 1, "bond_lengths_ang": {"H": [1.09, 1.1], "N": [1.49], "C": [1.51]}, "height_over_the_clean_face's_outermost_heavy_atom_ang": 2.9, "binding_energy_eV": {"r²SCAN": 291.65, "HSE06": 291.7, "PBEsol": 291.64}, "shifts": [{"from": "free HNEtMe's C bonded to 2 H, N and C", "eV": {"r²SCAN": 0.33, "HSE06": 0.35, "PBEsol": 0.28}, "initial-state_part_in_r²SCAN_eV": 1.23, "final-state_part_in_r²SCAN_eV": -0.9}], "in_r²SCAN": {"bader_charge_without_and_with_the_hole_e": [0.32, -0.77], "species'_gain_of_bader_electrons_with_the_hole": 0.08, "correction_for_the_hole's_images_already_included_eV": 2.62}}, {"line": "C 1s", "atom": "C4", "which_is": "C in HNEtMe, bonded to 3 H and C", "atoms_like_it_with_itself": 1, "bond_lengths_ang": {"H": [1.09, 1.09, 1.09], "C": [1.51]}, "height_over_the_clean_face's_outermost_heavy_atom_ang": 2.9, "binding_energy_eV": {"r²SCAN": 290.34, "HSE06": 290.35, "PBEsol": 290.33}, "shifts": [{"from": "free HNEtMe's C bonded to 3 H and C", "eV": {"r²SCAN": -0.25, "HSE06": -0.25, "PBEsol": -0.29}, "initial-state_part_in_r²SCAN_eV": 0.66, "final-state_part_in_r²SCAN_eV": -0.91}], "in_r²SCAN": {"bader_charge_without_and_with_the_hole_e": [-0.02, -1.13], "species'_gain_of_bader_electrons_with_the_hole": 0.07, "correction_for_the_hole's_images_already_included_eV": 2.62}}, {"line": "Al 2p3/2", "atom": "Al5", "which_is": "surface Al bonded to 3 O, and to N of the species", "atoms_like_it_with_itself": 1, "bond_lengths_ang": {"O": [1.72, 1.72, 1.72], "species N": [1.97]}, "height_over_the_clean_face's_outermost_heavy_atom_ang": 0.3, "binding_energy_eV": {"r²SCAN": 78.2, "HSE06": 78.14, "PBEsol": 78.11}, "shifts": [{"from": "the substrate's own line", "eV": {"r²SCAN": -0.49, "HSE06": -0.43, "PBEsol": -0.36}, "initial-state_part_in_r²SCAN_eV": -0.82, "final-state_part_in_r²SCAN_eV": 0.33}], "in_r²SCAN": {"bader_charge_without_and_with_the_hole_e": [2.46, 2.94], "correction_for_the_hole's_images_already_included_eV": 2.28}}], "agreement_of_the_functionals": {"shifts_whose_sign_they_agree_on": 5, "shifts_whose_sign_they_disagree_on": 0, "their_mean_span": "0.08 eV, or 14% of the shifts' mean size"}, "clean_face's_top_atoms'_binding_energies_in_r²SCAN_eV": ["Al bonded to 3 O, 0.0 Å deep: 79.04", "Al bonded to 6 O, 1.0 Å deep: 78.19", "Al bonded to 6 O, 1.3 Å deep: 78.65"], "structure": {"about": "In Å, with z along the outward normal. The atoms with lines are numbered, and the rest of the species and the slab's nearest atoms follow.", "cell_ang": [[12.576, 0.0, 0.0], [-6.288, 10.891, 0.0], [0.0, 0.0, 21.0]], "atoms": ["N1 0.00 0.00 0.00", "C2 -1.29 0.62 0.39", "C3 0.16 -1.35 0.61", "C4 1.60 -1.81 0.59", "Al5 0.10 -0.01 -1.97", "H 1.67 -2.79 1.07", "H 2.24 -1.12 1.15", "H 1.97 -1.90 -0.43", "H -0.48 -2.03 0.03", "H -0.23 -1.31 1.63", "H 0.75 0.59 0.35", "H -1.38 0.67 1.47", "H -1.37 1.61 -0.06", "H -2.10 0.00 -0.02", "O 1.64 -0.59 -2.47", "O -0.17 1.62 -2.46", "O -1.18 -1.05 -2.46", "O 3.28 -2.62 -2.44", "O 0.72 -3.01 -2.43", "O -2.82 0.96 -2.43", "Al -0.79 -2.57 -3.31", "Al -1.68 2.05 -3.31", "Al 2.76 0.51 -3.30", "O 2.39 2.03 -2.42", "O 0.31 -1.64 -4.61", "O 1.41 1.00 -4.61", "O -1.43 0.63 -4.61", "Al 1.87 -2.06 -3.59", "Al 0.99 2.56 -3.58", "Al -2.57 -0.52 -3.58", "O -2.10 3.58 -2.44", "O -3.77 -1.45 -2.43", "Al 4.59 -1.56 -2.36", "O -1.91 -3.70 -2.44", "Al 0.10 0.00 -5.45", "Al 0.99 -4.67 -2.37"]}, "run_times": ["the ground state of a slab in VASP, in PBEsol and then r²SCAN and then HSE06, with its answer to a field (153 atoms): 2,543 s on 16 vCPUs (AMD EPYC).", "a core hole of a slab in VASP, in PBEsol and then r²SCAN and then HSE06, 5 runs (153 atoms): 698 to 1,023 s each on 16 vCPUs (AMD EPYC, Intel Xeon)."]}